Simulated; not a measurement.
{"formula": "SnH2F4", "space_group": "Cc", "property": "electric field gradients and quadrupole couplings", "method": {"name": "r²SCAN+rVV10", "program": "dft", "known_error": "In our tests on 74 crystals, 83 quadrupole couplings of various elements lay typically 10% from the measured ones, and within 25% four times in five, though small ones can be far off."}, "notes": ["The gradients are for atoms at rest. Vzz is the tensor's principal value of largest size. A coupling is the size of eQVzz/h, for the isotope's tabulated quadrupole moment Q (Stone, IAEA, INDC(NDS)-0833, 2021). A site's number counts its element's sites in the structure's order.", "Spin–orbit coupling is left out, which can move the gradients at and beside Sn. In our tests it moved some heavy elements' by next to nothing, and Bi's in Bi₂Se₃ by over half.", "Our tests had no ²H.", "The remaining notes are on the crystal's structure and ground state.", "The gap of a halide in r²SCAN+rVV10 is typically 25 to 35% too narrow, by our tests."], "caution": "Some of these results are doubtful; see the notes after them.", "values": {"sites": {"Sn": {"Vzz_1e21_V_per_m2": -23.2, "asymmetry": 0.37}, "H1": {"Vzz_1e21_V_per_m2": 1.58, "asymmetry": 0.07, "Vzz_axis": "towards a neighbouring F", "isotope": "2H", "quadrupole_coupling_size_MHz": 0.109, "highest_NQR_line_MHz": 0.084}, "H2": {"Vzz_1e21_V_per_m2": 1.57, "asymmetry": 0.05, "Vzz_axis": "towards a neighbouring F", "isotope": "2H", "quadrupole_coupling_size_MHz": 0.108, "highest_NQR_line_MHz": 0.083}, "F1": {"Vzz_1e21_V_per_m2": 8.97, "asymmetry": 0.54}, "F2": {"Vzz_1e21_V_per_m2": 17.2, "asymmetry": 0.17}, "F3": {"Vzz_1e21_V_per_m2": 7.99, "asymmetry": 0.88}, "F4": {"Vzz_1e21_V_per_m2": 13.9, "asymmetry": 0.41}}}, "structure": {"cell": {"a": 5.197, "b": 10.201, "c": 7.037, "beta": 102.17}, "sites": [["Sn", "4a", 0, 0.1407, 0], ["H", "4a", 0.0185, 0.4541, 0.6941], ["H", "4a", 0.4179, 0.2586, 0.8759], ["F", "4a", -0.0275, 0.2778, 0.2142], ["F", "4a", 0.2078, 0.4597, 0.6721], ["F", "4a", 0.2811, -0.0547, 0.7248], ["F", "4a", 0.3714, 0.2766, 0.0083]], "relaxed_in": "r²SCAN+rVV10", "starting_structure": "a calculated one from the Alexandria database"}, "ground_state": {"method": "r²SCAN+rVV10", "program": "dft", "energy_above_hull_meV_per_atom": 44, "magnetic_order": "none"}, "notes_on_the_results": {"notes": ["Where the asymmetry is near 1, Vzz's sign and axis say little.", "The remaining notes are on the crystal's structure and ground state.", "The crystal's relaxation moved far from the starting structure.", "Started from a learned potential's guess instead, DFT relaxes the crystal into another form, with space group Cc and 12.37 Å³ per atom, which is 24 meV per atom lower, and which the energy above the hull doesn't count."]}, "run_times": {"this_property": ["r²SCAN+rVV10 single point with electric field gradients (14 atoms, 245 k-points): 14 s on 16 vCPUs (Intel Xeon)."]}}